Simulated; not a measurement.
{"formula": "Ba3WO6", "space_group": "P1", "property": "band gap under pressure", "method": {"name": "r²SCAN, from cells of slightly less and more volume with the shape and atoms relaxed, at 0 K", "program": "dft", "known_error": "In our tests of r²SCAN on nine mostly stiff crystals without moments, the gap's dE/d ln V was on average 1.0 eV from the measured one and its dE/dP 7 meV per GPa, though a soft crystal's error per GPa can be many times that."}, "notes": ["The slopes leave out spin–orbit coupling, which can change them.", "The remaining notes are on the crystal's structure and ground state.", "In a wide-gap oxide of Ti, V, Nb, Ta, Mo or W, the gap in r²SCAN is typically 0 to 15% below the measured edge of absorption, by our tests."], "caution": "The crystal's structure or ground state is in some doubt; see the notes after the results.", "structure": {"cell": {"a": 10.686, "b": 10.559, "c": 10.661, "alpha": 79.94, "beta": 69.73, "gamma": 59.86}, "sites": [["Ba", "1a", 0, 0, 0], ["Ba", "1a", 0.0296, 0.0684, 0.6357], ["Ba", "1a", 0.1029, 0.3801, 0.3822], ["Ba", "1a", 0.0813, 0.7539, 0.5051], ["Ba", "1a", 0.2264, 0.661, 0.128], ["Ba", "1a", 0.2945, 0.2994, -0.0055], ["Ba", "1a", 0.3084, 0.0483, 0.81], ["Ba", "1a", 0.3664, 0.3555, 0.596], ["Ba", "1a", 0.3958, 0.0194, 0.4504], ["Ba", "1a", 0.4894, 0.6767, 0.337], ["Ba", "1a", 0.569, 0.7329, 0.9551], ["Ba", "1a", 0.6076, 0.0177, 0.1069], ["Ba", "1a", 0.6655, 0.3452, 0.8948], ["Ba", "1a", 0.7067, 0.3701, 0.5442], ["Ba", "1a", 0.7159, 0.71, 0.5921], ["Ba", "1a", 0.7731, 0.0389, 0.3665], ["Ba", "1a", 0.871, 0.3724, 0.1366], ["Ba", "1a", 0.9872, 0.6691, 0.8829], ["W", "1a", 0.0089, 0.3805, 0.7384], ["W", "1a", 0.177, 0.0303, 0.2446], ["W", "1a", 0.3447, 0.692, 0.7531], ["W", "1a", 0.5187, 0.3618, 0.2389], ["W", "1a", 0.6753, 0.0374, 0.7421], ["W", "1a", 0.8516, 0.6849, 0.2399], ["O", "1a", 0.033, 0.5156, 0.1476], ["O", "1a", 0.0581, 0.5204, 0.6236], ["O", "1a", 0.065, 0.9298, 0.2498], ["O", "1a", 0.1389, 0.1226, 0.0801], ["O", "1a", 0.1363, 0.8147, 0.7505], ["O", "1a", 0.1478, 0.359, 0.8271], ["O", "1a", 0.1919, 0.2226, 0.6127], ["O", "1a", 0.2158, 0.9288, 0.4145], ["O", "1a", 0.2963, 0.1258, 0.2348], ["O", "1a", 0.2848, 0.565, 0.8766], ["O", "1a", 0.2985, 0.8046, 0.9088], ["O", "1a", 0.3332, 0.518, 0.34], ["O", "1a", 0.3624, 0.8604, 0.1622], ["O", "1a", 0.3938, 0.5908, 0.5966], ["O", "1a", 0.4011, 0.8369, 0.6435], ["O", "1a", 0.4351, 0.3504, 0.1133], ["O", "1a", 0.4799, 0.2185, 0.3518], ["O", "1a", 0.5251, 0.0176, 0.9004], ["O", "1a", 0.5544, 0.5818, 0.7536], ["O", "1a", 0.5665, 0.5065, 0.1211], ["O", "1a", 0.5676, 0.0328, 0.6286], ["O", "1a", 0.6294, 0.3649, 0.3471], ["O", "1a", 0.553, 0.2485, 0.7533], ["O", "1a", 0.6745, 0.8529, 0.3381], ["O", "1a", 0.7185, 0.2029, 0.1367], ["O", "1a", 0.7408, 0.693, 0.1264], ["O", "1a", 0.7979, 0.8282, 0.7284], ["O", "1a", 0.7842, 0.5577, 0.3631], ["O", "1a", 0.7775, 0.0487, 0.8555], ["O", "1a", 0.8417, 0.5115, 0.8651], ["O", "1a", 0.8212, 1.0582, 0.5821], ["O", "1a", 0.8975, 0.3856, 0.6283], ["O", "1a", 0.9126, 0.8127, 0.1137], ["O", "1a", 0.9561, 0.6863, 0.3565], ["O", "1a", 1.001, 0.194, 0.3489], ["O", "1a", 0.9832, 0.2189, 0.8408]], "relaxed_in": "r²SCAN", "starting_structure": "a guess, made by putting other elements into another crystal's structure, and relaxing or resizing it with learned potentials"}, "values": {"gap_slope_with_pressure_meV_per_GPa": 10.9, "gap_slope_with_log_volume_eV": -1.03, "least_direct_gap_slope_with_log_volume_eV": -1.05, "hydrostatic_bulk_modulus_GPa": 94.7}, "ground_state": {"method": "r²SCAN", "program": "dft", "energy_above_hull_meV_per_atom": 0, "band_gap_eV": 3.36, "band_gap_with_spin_orbit_eV": 3.32, "magnetic_order": "none"}, "notes_on_the_results": {"notes": ["With 2% less and more volume (steps of 0.02 in ln V), and the shape and atoms relaxed, the pressure changes by +2.00 and −1.79 GPa, which is a bulk modulus of 94.7 GPa. Each 1% of volume changes a by 0.35%, b by 0.27% and c by 0.36%, and the angles too.", "The r²SCAN gap changes by +21 meV when squeezed and by −20 meV when stretched, so dE/d ln V is −1.03 eV and dE/dP is 10.9 meV per GPa.", "The least direct gap changes by +21 meV when squeezed and by −21 meV when stretched, so its dE/d ln V is −1.05 eV and its dE/dP is 11.1 meV per GPa.", "The remaining notes are on the crystal's structure and ground state.", "The crystal's relaxation moved far from the starting structure."]}, "run_times": {"this_property": ["r²SCAN relaxation in a fixed cell, 9 runs (60 atoms, 48 k-points): from 4.2 min (4 steps) to 7.5 min (6 steps) on 16 vCPUs (Intel Xeon), summing to 53 min.", "r²SCAN single point with band energies, 3 runs (60 atoms, 18 k-points): from 2.5 min (bands at 77 k-points) to 5.0 min (bands at 78 k-points) on 16 vCPUs (Intel Xeon), summing to 11 min.", "Together these used 17 vCPU-hours."]}}